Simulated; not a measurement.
{"formula": "Cu2CdSiSe3S", "space_group": "Cm", "property": "shifts of the vibrations at Γ with pressure", "method": {"name": "harmonic modes at Γ, from force constants by perturbation theory in r²SCAN, in cells with 2% less and more volume, with the shape and atoms relaxed", "program": "The DFT code, with our own scripts for the modes and their slopes", "known_error": "In our tests on 14 insulators without moments, half of 62 measured slopes, all under 10 cm⁻¹ per GPa, were met within 0.4, and nine in ten within 1.1."}, "notes": ["A Grüneisen parameter is −d ln ν/d ln V, and a slope is that times the frequency over the bulk modulus, both at zero pressure and 0 K.", "Under 50 cm⁻¹ neither a Grüneisen parameter nor a slope counts as a value, since a small error in the forces can change them much.", "In our tests, two codes' Grüneisen parameters differed by up to 0.15 for lines above 170 cm⁻¹, and mostly by up to 0.4 for those from 90 to 150, and none under 90 was compared. For a line near 90 cm⁻¹ that pressure softens fast, they were −5.9 and −4.4.", "Polar modes are taken at their transverse frequencies.", "The cell's angles change too, so the axes' changes needn't add up to the volume's.", "The remaining notes are on the crystal's structure and ground state.", "r²SCAN puts Cu's and Ag's filled d levels too high, so such a compound's gap is typically 0.6 to 1.1 eV too narrow, and can close."], "values": {"highest_mode_slope_cm-1_per_GPa": 8.4, "highest_mode_gruneisen_parameter": 1.28, "least_gruneisen_parameter_of_modes_from_50_cm-1": -2.1, "modes": [{"frequency_cm-1": 50, "symmetry": "A″", "allowed_in": "Raman and infrared", "gruneisen_parameter": null, "slope_cm-1_per_GPa": null, "kinetic_energy_and_motion": "Cd 35%, Cu 33%, Se 28%"}, {"frequency_cm-1": 50, "symmetry": "A′", "allowed_in": "Raman and infrared", "gruneisen_parameter": null, "slope_cm-1_per_GPa": null, "kinetic_energy_and_motion": "Cd 44%, Cu 26%, Se 25%"}, {"frequency_cm-1": 69, "symmetry": "A″", "allowed_in": "Raman and infrared", "gruneisen_parameter": 0.5, "slope_cm-1_per_GPa": 0.5, "kinetic_energy_and_motion": "Cu 81%"}, {"frequency_cm-1": 78, "symmetry": "A′", "allowed_in": "Raman and infrared", "gruneisen_parameter": 0.3, "slope_cm-1_per_GPa": 0.3, "kinetic_energy_and_motion": "Cd 64%, Se 19%"}, {"frequency_cm-1": 102, "symmetry": "A″", "allowed_in": "Raman and infrared", "gruneisen_parameter": 0.8, "slope_cm-1_per_GPa": 1.2, "kinetic_energy_and_motion": "Cu 66%, Se 27%"}, {"frequency_cm-1": 105, "symmetry": "A′", "allowed_in": "Raman and infrared", "gruneisen_parameter": 1.2, "slope_cm-1_per_GPa": 1.8, "kinetic_energy_and_motion": "Cu 71%"}, {"frequency_cm-1": 137, "symmetry": "A′", "allowed_in": "Raman and infrared", "gruneisen_parameter": 2.6, "slope_cm-1_per_GPa": 5.1, "kinetic_energy_and_motion": "Cu 65%, Se 30%"}, {"frequency_cm-1": 150, "symmetry": "A″", "allowed_in": "Raman and infrared", "gruneisen_parameter": 2.1, "slope_cm-1_per_GPa": 4.6, "kinetic_energy_and_motion": "Cu 37%, Se 34%, Cd 25%"}, {"frequency_cm-1": 158, "symmetry": "A′", "allowed_in": "Raman and infrared", "gruneisen_parameter": 2.3, "slope_cm-1_per_GPa": 5.1, "kinetic_energy_and_motion": "Se 35%, Cu 34%, Cd 24%"}, {"frequency_cm-1": 177, "symmetry": "A″", "allowed_in": "Raman and infrared", "gruneisen_parameter": 2.05, "slope_cm-1_per_GPa": 5.2, "kinetic_energy_and_motion": "Se 85%"}, {"frequency_cm-1": 181, "symmetry": "A′", "allowed_in": "Raman and infrared", "gruneisen_parameter": 1.66, "slope_cm-1_per_GPa": 4.3, "kinetic_energy_and_motion": "Se 81%"}, {"frequency_cm-1": 186, "symmetry": "A″", "allowed_in": "Raman and infrared", "gruneisen_parameter": 1.97, "slope_cm-1_per_GPa": 5.2, "kinetic_energy_and_motion": "Se 70%, Cd 15%"}, {"frequency_cm-1": 190, "symmetry": "A′", "allowed_in": "Raman and infrared", "gruneisen_parameter": 2.09, "slope_cm-1_per_GPa": 5.7, "kinetic_energy_and_motion": "Se 69%, Cu 22%"}, {"frequency_cm-1": 192, "symmetry": "A″", "allowed_in": "Raman and infrared", "gruneisen_parameter": 2.23, "slope_cm-1_per_GPa": 6.1, "kinetic_energy_and_motion": "Se 77%, Cu 22%"}, {"frequency_cm-1": 202, "symmetry": "A′", "allowed_in": "Raman and infrared", "gruneisen_parameter": 1.26, "slope_cm-1_per_GPa": 3.6, "kinetic_energy_and_motion": "Se 79%"}, {"frequency_cm-1": 262, "symmetry": "A′", "allowed_in": "Raman and infrared", "gruneisen_parameter": 1.11, "slope_cm-1_per_GPa": 4.1, "kinetic_energy_and_motion": "S 40%, Se 38%, Si 20%"}, {"frequency_cm-1": 268, "symmetry": "A′", "allowed_in": "Raman and infrared", "gruneisen_parameter": 1.53, "slope_cm-1_per_GPa": 5.8, "kinetic_energy_and_motion": "S 86%"}, {"frequency_cm-1": 284, "symmetry": "A″", "allowed_in": "Raman and infrared", "gruneisen_parameter": 1.98, "slope_cm-1_per_GPa": 8.0, "kinetic_energy_and_motion": "S 84%; stretches Cu–S"}, {"frequency_cm-1": 383, "symmetry": "A″", "allowed_in": "Raman and infrared", "gruneisen_parameter": 1.14, "slope_cm-1_per_GPa": 6.2, "kinetic_energy_and_motion": "Si 83%, Se 16%"}, {"frequency_cm-1": 397, "symmetry": "A′", "allowed_in": "Raman and infrared", "gruneisen_parameter": 1.09, "slope_cm-1_per_GPa": 6.1, "kinetic_energy_and_motion": "Si 81%"}, {"frequency_cm-1": 461, "symmetry": "A′", "allowed_in": "Raman and infrared", "gruneisen_parameter": 1.28, "slope_cm-1_per_GPa": 8.4, "kinetic_energy_and_motion": "Si 62%, S 37%; stretches Si–S"}], "bulk_modulus_GPa": 70, "percent_change_of_axes_for_1_percent_of_volume": {"a": 0.3, "b": 0.28, "c": 0.37}}, "structure": {"cell": {"a": 7.996, "b": 8.022, "c": 6.658, "beta": 126.3}, "sites": [["Cu", "4b", 0, 0.2357, 0], ["Cd", "2a", 0.4883, 0, 0.4791], ["Si", "2a", 0.9994, 0, 0.4806], ["Se", "2a", 0.6423, 0, 0.2172], ["Se", "4b", 0.1274, 0.2235, 0.7484], ["S", "2a", 0.0897, 0, 0.2321]], "relaxed_in": "r²SCAN", "starting_structure": "a calculated one from the Open Quantum Materials Database"}, "ground_state": {"method": "r²SCAN", "program": "dft", "energy_above_hull_meV_per_atom": 7, "magnetic_order": "none"}, "notes_on_the_results": {"notes": ["A separate calculation of its harmonic spectrum, by frozen waves, found no imaginary mode at its own wavevectors."]}, "run_times": {"this_property": ["r²SCAN relaxation in a fixed cell, 7 runs (8 atoms, 245 k-points): from 10 s (1 step) to 32 s (5 steps) on 16 vCPUs (AMD EPYC), summing to 2.5 min.", "r²SCAN DFPT Γ-point phonons with their ground state, 4 runs (8 atoms): from 28 s (128 k-points) to 2.0 min (576 k-points) on 16 vCPUs (AMD EPYC), summing to 5.8 min.", "Together these used 2.2 vCPU-hours."]}}